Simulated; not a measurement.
{"series": "Permittivity and gap: perovskite SrTiO₃ with 1 Ba for Sr in 4 formula units, as a (hkl) film at 0% biaxial strain", "what_changes": "the film's plane", "about": "These values are gathered from the members' own records, and the series may have further members that aren't given here. A pair of members is compared in the methods that have both. The methods disagree on it if two put it in opposite orders, each by more than any stated margin, and it's otherwise too close to tell if one is within that margin. Signs are counted likewise. A percentage is null where the mean size is within the margin. Agreement between methods doesn't show that they're right.", "quantities": [{"quantity": "1000 over the static permittivity normal to the film", "methods_and_checks": ["DFT in VASP at 0 K, in small ordered cells, from structures that the learned potential PET-MAD proposed. Each functional has its own relaxations. A ferroelectric cell's permittivity is that of one frozen domain. So a dopant or strain that makes it more polar can lower it here, and yet raise it at room temperature, by bringing the Curie point nearer. No such permittivity has a check against measurements. Of the checks against measurements that bear on such cells, r²SCAN+rVV10 passed 2 and missed 4, as the members' records say. It missed the check of changes with doping and alloying. A doped cell is one arrangement in one shape of cell, either of which can decide the sign of a change. Undoped SrTiO₃ is slightly ferroelectric here in r²SCAN+rVV10 and PBEsol, but not in the LDA, so a change that undoes this can raise its permittivity. The real crystal isn't polar even when cold, because of its ions' quantum motion, which is left out here."], "members": [{"member": "(001)", "note": "By formal charges, its ions' shifts give a polarisation in µC/cm² of 14 in r²SCAN+rVV10, 16.1 in PBEsol and 9.2 in the LDA. Its own record lists a doubt.", "r²SCAN+rVV10": 4.0, "PBEsol": 4.8, "LDA": 1.8}, {"member": "(110)", "note": "By formal charges, its ions' shifts give a polarisation in µC/cm² of 14.4 in r²SCAN+rVV10, 16.5 in PBEsol and 9.6 in the LDA. Its own record lists a doubt.", "r²SCAN+rVV10": 6.9, "PBEsol": 7.9, "LDA": 3.4}, {"member": "(111)", "note": "By formal charges, its ions' shifts give a polarisation in µC/cm² of 14.3 in r²SCAN+rVV10, 16.4 in PBEsol and 9.5 in the LDA. Its own record lists a doubt.", "r²SCAN+rVV10": 4.2, "PBEsol": 4.9, "LDA": 2.0}], "agreement": {"margin": 0.3, "all methods": {"on_each_member's_sign": {"agree": 3, "disagree": 0}, "on_each_pair's_order": {"agree": 2, "disagree": 0, "too_close_to_tell": 1}}, "PBEsol against r²SCAN+rVV10": {"on_each_member's_sign": {"agree": 3, "disagree": 0}, "on_each_pair's_order": {"agree": 2, "disagree": 0, "too_close_to_tell": 1}, "mean_difference": 0.833, "mean_absolute_difference_as_percent_of_the_mean_size": 16.6, "mean_absolute_difference_in_changes_between_members_as_percent_of_their_mean_size": 10.3}, "LDA against r²SCAN+rVV10": {"on_each_member's_sign": {"agree": 3, "disagree": 0}, "on_each_pair's_order": {"agree": 2, "disagree": 0, "too_close_to_tell": 1}, "mean_difference": -2.63, "mean_absolute_difference_as_percent_of_the_mean_size": 52.3, "mean_absolute_difference_in_changes_between_members_as_percent_of_their_mean_size": 44.8}}}, {"quantity": "1000 over the mean static permittivity", "methods_and_checks": ["DFT in VASP at 0 K, in small ordered cells, from structures that the learned potential PET-MAD proposed. Each functional has its own relaxations. A ferroelectric cell's permittivity is that of one frozen domain. So a dopant or strain that makes it more polar can lower it here, and yet raise it at room temperature, by bringing the Curie point nearer. No such permittivity has a check against measurements. Of the checks against measurements that bear on such cells, r²SCAN+rVV10 passed 2 and missed 4, as the members' records say. It missed the check of changes with doping and alloying. A doped cell is one arrangement in one shape of cell, either of which can decide the sign of a change. Undoped SrTiO₃ is slightly ferroelectric here in r²SCAN+rVV10 and PBEsol, but not in the LDA, so a change that undoes this can raise its permittivity. The real crystal isn't polar even when cold, because of its ions' quantum motion, which is left out here."], "members": [{"member": "(001)", "note": "By formal charges, its ions' shifts give a polarisation in µC/cm² of 14 in r²SCAN+rVV10, 16.1 in PBEsol and 9.2 in the LDA. Its own record lists a doubt.", "r²SCAN+rVV10": 4.6, "PBEsol": 5.3, "LDA": 2.2}, {"member": "(110)", "note": "By formal charges, its ions' shifts give a polarisation in µC/cm² of 14.4 in r²SCAN+rVV10, 16.5 in PBEsol and 9.6 in the LDA. Its own record lists a doubt.", "r²SCAN+rVV10": 5.0, "PBEsol": 5.7, "LDA": 2.4}, {"member": "(111)", "note": "By formal charges, its ions' shifts give a polarisation in µC/cm² of 14.3 in r²SCAN+rVV10, 16.4 in PBEsol and 9.5 in the LDA. Its own record lists a doubt.", "r²SCAN+rVV10": 5.0, "PBEsol": 5.7, "LDA": 2.3}], "agreement": {"margin": 0.3, "all methods": {"on_each_member's_sign": {"agree": 3, "disagree": 0}, "on_each_pair's_order": {"agree": 0, "disagree": 0, "too_close_to_tell": 3}}, "PBEsol against r²SCAN+rVV10": {"on_each_member's_sign": {"agree": 3, "disagree": 0}, "on_each_pair's_order": {"agree": 2, "disagree": 0, "too_close_to_tell": 1}, "mean_difference": 0.7, "mean_absolute_difference_as_percent_of_the_mean_size": 14.4, "mean_absolute_difference_in_changes_between_members_as_percent_of_their_mean_size": null}, "LDA against r²SCAN+rVV10": {"on_each_member's_sign": {"agree": 3, "disagree": 0}, "on_each_pair's_order": {"agree": 0, "disagree": 0, "too_close_to_tell": 3}, "mean_difference": -2.57, "mean_absolute_difference_as_percent_of_the_mean_size": 52.7, "mean_absolute_difference_in_changes_between_members_as_percent_of_their_mean_size": null}}}, {"quantity": "the permittivity between fields of ±1 MV/cm normal to the film", "methods_and_checks": ["DFT in VASP at 0 K, in small ordered cells, from structures that the learned potential PET-MAD proposed. Each functional has its own relaxations. Of the checks against measurements that bear on such cells, r²SCAN+rVV10 passed none and missed 1, as the members' records say. A doped cell is one arrangement in one shape of cell, either of which can decide the sign of a change."], "members": [{"member": "(001)", "note": "The field switches it in every functional. Its own record lists a doubt.", "r²SCAN+rVV10": 253.0, "PBEsol": 267.0, "LDA": 236.0}, {"member": "(110)", "note": "The field switches it in every functional. Its own record lists a doubt.", "r²SCAN+rVV10": 314.0, "PBEsol": 333.0, "LDA": 282.0}, {"member": "(111)", "note": "The field switches it in every functional. Its own record lists a doubt.", "r²SCAN+rVV10": 348.0, "PBEsol": 373.0, "LDA": 304.0}], "agreement": {"margin": 9.1, "all methods": {"on_each_member's_sign": {"agree": 3, "disagree": 0}, "on_each_pair's_order": {"agree": 3, "disagree": 0}}, "PBEsol against r²SCAN+rVV10": {"on_each_member's_sign": {"agree": 3, "disagree": 0}, "on_each_pair's_order": {"agree": 3, "disagree": 0}, "mean_difference": 19.3, "mean_absolute_difference_as_percent_of_the_mean_size": 6.3, "mean_absolute_difference_in_changes_between_members_as_percent_of_their_mean_size": 11.6}, "LDA against r²SCAN+rVV10": {"on_each_member's_sign": {"agree": 3, "disagree": 0}, "on_each_pair's_order": {"agree": 3, "disagree": 0}, "mean_difference": -31.0, "mean_absolute_difference_as_percent_of_the_mean_size": 10.2, "mean_absolute_difference_in_changes_between_members_as_percent_of_their_mean_size": 28.4}}}, {"quantity": "the gap, in eV", "methods_and_checks": ["DFT in VASP at 0 K, in small ordered cells, from structures that the learned potential PET-MAD proposed. Each functional has its own relaxations, but for the hybrids and any G₀W₀, which are on the r²SCAN+rVV10 structures. Of the checks against measurements that bear on such cells, HSE06 passed 1 and missed none, as the members' records say. A doped cell is one arrangement in one shape of cell, either of which can decide the sign of a change."], "members": [{"member": "(001)", "note": "Its own record lists a doubt.", "r²SCAN+rVV10": 2.4, "PBEsol": 2.03, "LDA": 1.9, "HSE06": 3.51, "dielectric-dependent hybrid": 3.45}, {"member": "(110)", "note": "Its own record lists a doubt.", "r²SCAN+rVV10": 2.41, "PBEsol": 2.04, "LDA": 1.9, "HSE06": 3.52, "dielectric-dependent hybrid": 3.46}, {"member": "(111)", "note": "Its own record lists a doubt.", "r²SCAN+rVV10": 2.4, "PBEsol": 2.02, "LDA": 1.9, "HSE06": 3.51, "dielectric-dependent hybrid": 3.45}], "agreement": {"margin": 0.02, "all methods": {"on_each_member's_sign": {"agree": 3, "disagree": 0}, "on_each_pair's_order": {"agree": 0, "disagree": 0, "too_close_to_tell": 3}}, "PBEsol against r²SCAN+rVV10": {"on_each_member's_sign": {"agree": 3, "disagree": 0}, "on_each_pair's_order": {"agree": 0, "disagree": 0, "too_close_to_tell": 3}, "mean_difference": -0.373, "mean_absolute_difference_as_percent_of_the_mean_size": 15.5, "mean_absolute_difference_in_changes_between_members_as_percent_of_their_mean_size": null}, "LDA against r²SCAN+rVV10": {"on_each_member's_sign": {"agree": 3, "disagree": 0}, "on_each_pair's_order": {"agree": 0, "disagree": 0, "too_close_to_tell": 3}, "mean_difference": -0.503, "mean_absolute_difference_as_percent_of_the_mean_size": 20.9, "mean_absolute_difference_in_changes_between_members_as_percent_of_their_mean_size": null}, "HSE06 against r²SCAN+rVV10": {"on_each_member's_sign": {"agree": 3, "disagree": 0}, "on_each_pair's_order": {"agree": 0, "disagree": 0, "too_close_to_tell": 3}, "mean_difference": 1.11, "mean_absolute_difference_as_percent_of_the_mean_size": 46.2, "mean_absolute_difference_in_changes_between_members_as_percent_of_their_mean_size": null}, "dielectric-dependent hybrid against r²SCAN+rVV10": {"on_each_member's_sign": {"agree": 3, "disagree": 0}, "on_each_pair's_order": {"agree": 0, "disagree": 0, "too_close_to_tell": 3}, "mean_difference": 1.05, "mean_absolute_difference_as_percent_of_the_mean_size": 43.7, "mean_absolute_difference_in_changes_between_members_as_percent_of_their_mean_size": null}}}]}